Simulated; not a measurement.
{"formula": "EuCu2SiS4", "space_group": "I-42m", "property": "electric field gradients and quadrupole couplings", "method": {"name": "r²SCAN", "program": "dft", "known_error": "In our tests on 74 crystals, none a known magnet or with a U, 83 quadrupole couplings lay typically 10% from the measured ones, but small ones can be far off, and in four salts with nearly degenerate d orbitals Fe's Mössbauer splittings were mostly 1.6 to 3 times too large."}, "notes": ["The gradients are for atoms at rest. Vzz is the tensor's principal value of largest size. A coupling is the size of eQVzz/h, for the isotope's tabulated quadrupole moment Q (Stone, IAEA, INDC(NDS)-0833, 2021).", "Spin–orbit coupling is left out, which can move the gradients at and beside Eu. In our tests it moved some heavy elements' by next to nothing, and Bi's in Bi₂Se₃ by over half.", "We haven't compared a gradient at Eu with measurement, so the known error doesn't cover it.", "The gradients are those of the magnetic state, whose order, uneven filling of the orbitals or slight distortion can give a site a gradient or an asymmetry that the structure's symmetry forbids. Where it makes a site's atoms differ, the largest is given. An NQR line leaves out the hyperfine field of that order, which would split it.", "The remaining notes are on the crystal's structure and ground state.", "r²SCAN can make the volume of a compound of divalent Eu 5% too small.", "r²SCAN puts europium's filled 4f states too high, so the real gap may be much wider than r²SCAN's.", "r²SCAN can choose the wrong magnetic order, or give one to a crystal that really has none."], "caution": "Some of these results are doubtful; see the notes after them.", "values": {"sites": {"Eu": {"Vzz_1e21_V_per_m2": 6.64, "asymmetry": 0.0, "isotope": "151Eu", "quadrupole_coupling_size_MHz": 145, "highest_NQR_line_MHz": 43.5}, "Cu": {"Vzz_1e21_V_per_m2": 5.25, "asymmetry": 0.0, "Vzz_axis": "along c", "isotope": "63Cu", "quadrupole_coupling_size_MHz": 27.9, "highest_NQR_line_MHz": 14.0}, "Si": {"Vzz_1e21_V_per_m2": 0.24, "asymmetry": 0.0}, "S": {"Vzz_1e21_V_per_m2": 8.7, "asymmetry": 0.83, "isotope": "33S", "quadrupole_coupling_size_MHz": 14.6, "highest_NQR_line_MHz": 8.1}}}, "structure": {"cell": {"a": 6.195, "c": 8.073}, "sites": [["Eu", "2a", 0, 0, 0], ["Cu", "4d", 0, 0.5, 0.25], ["Si", "2b", 0, 0, 0.5], ["S", "8i", 0.1968, 0.1968, 0.3461]], "relaxed_in": "r²SCAN", "starting_structure": "a calculated one from the Alexandria database"}, "ground_state": {"method": "r²SCAN", "program": "dft", "energy_above_hull_meV_per_atom": 28, "magnetic_order": "ferromagnetic", "kind_of_order_is_decided_in_this_method": false}, "notes_on_the_results": {"notes": ["By Löwdin's projections, Cu's d orbitals hold 9.82 electrons, and dxy + dx²−y² − (dxz + dyz)/2 − dz² is −0.03, with z along the axis of Vzz. These counts move charge from anions to cations, so they compare only between sites with like neighbours, and to about 0.03 electron. A positive imbalance makes Vzz more positive, but uneven p orbitals, which aren't counted, often outweigh it.", "Where the asymmetry is near 1, Vzz's sign and axis say little.", "The remaining notes are on the crystal's structure and ground state.", "The magnetic order is undecided, since the lowest states are too close to rank with confidence.", "The gap depends on the order: in r²SCAN and on the same k-points, another state, with opposed spins and no net moment, has a gap that is 0.08 eV wider."]}, "run_times": {"this_property": ["r²SCAN single point with electric field gradients (8 atoms, 360 k-points, spin-polarised): 61 s on 4 vCPUs (Intel Xeon).", "r²SCAN single point (8 atoms, 360 k-points, spin-polarised): 83 s on 4 vCPUs (Intel Xeon).", "Together these used 9.6 vCPU-minutes."]}}